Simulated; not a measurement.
{"material": "amorphous SiO₂/largely crystalline HfO₂ with an oxide layer of 50% Be and 50% In", "family": "dipole layers between amorphous silica and largely crystalline hafnia", "design": {"dopant": "Be", "codopant": "In", "share": 50}, "added_cations_1e14_per_cm2": {"Be": 3.63, "In": 3.63}, "method": "Learned potentials made this structure. NEP89 quenched the two films, and PET-MAD relaxed them, and then, with every mass set to 25 u, melted the middle of the stack at 5000 K, held it at 3200 K for 4.5 ps, cooled it to 1400 K in 9 ps and then to 100 K, and relaxed it. r²SCAN in our DFT code at 500 eV (PAW, Γ point, dipole correction) then relaxed it for up to 12 steps, towards 0.12 eV/Å. Atoms tagged 0 stayed where the potentials put them, and those tagged 2 moved as one body. The undoped stacks' and crystalline oxides' values were calculated beforehand in our DFT code, with the same PAW files. A threshold shift is the vacuum step of a blank, which is the same stack with a layer of HfO₂, less this stack's.", "check_against_measurements": {"summary": "This method missed its check against measured shifts twice. At first, against the stack with no layer, only three of La, Al, Y, Mg and Sc had the right sign, where four were asked. The blank was brought in after that, and Ti, Ta, Sr and three lanthanides were tried, the last with Y standing in for them in the melt. Differences between layers were then 0.32 V off (root mean square), where 0.25 was allowed and predicting no change gives 0.44. Against the blank, ten of the 11 shifts were too negative, and two of the three measured as positive weren't reproduced. The most negative shift was about twice the largest reported for it, and for the four new elements with negative measured shifts, differences were no better than predicting none. So the check supports a large change's direction, and not its size. Most measured doses are unknown, and two values are inferred from abstracts. The other elements, and the gap, thickness and energy, are unchecked.", "properties": {"threshold shift": {"bar": "missed, with differences between layers 0.32 V off, where 0.25 was allowed and predicting no change gives 0.44, and two of three measured positive shifts not reproduced", "least_change_taken_as_resolved": "0.75 V"}}}, "limits": "There is no silicon channel, gate metal or fixed charge, and the layer was put at the interface by hand. The potentials have no explicit long-range electrostatics. PET-MAD's energies favour large dipoles more than r²SCAN's do, so it probably exaggerates differences between layers. The slab's free faces can set its gap. The melt's height is fixed by an assumed volume for each oxide, which the added thickness mostly repeats.", "zero_of_the_shifts": "The blank only adds HfO₂ to HfO₂, which should shift nothing, yet its vacuum step lies 0.26 ± 0.05 V from that of the stack with no layer, for an unknown cause. So the zero of these shifts is unsure by about that much, and those from the blank were mostly more negative than the measured ones. This layer's mean shift is negative from the blank and positive from the stack with no layer, so the calculation doesn't show which way it moves a threshold.", "cells": 125, "threshold_shift_V": {"mean": -0.078, "standard_error": 0.077}, "added_thickness_angstrom": {"mean": 1.759, "standard_error": 0.023}, "slab_gap_r2SCAN_plus_HSE06_opening_eV": {"mean": 4.292, "standard_error": 0.044}, "energy_per_cation_from_crystalline_oxide_eV": {"mean": 0.431, "standard_error": 0.03}, "single_cells_shifts_V": [0.71, -0.91, -0.04, 0.35, -1.05, -1.52, 1.37, -3.0, -0.43, -2.05, 0.1, -1.37, 0.29, 0.33, -0.55, -0.9, -0.24, -0.97, 0.66, 0.14, -1.65, 1.17, 0.64, -0.21, 0.81, 0.93, -0.02, 0.57, -0.66, -0.57, 0.35, -1.7, -0.59, 1.49, 1.01, 0.26, 0.34, -1.13, 0.24, 0.3, 0.44, 0.16, 0.86, -0.53, 0.23, 0.76, 0.86, -0.21, 0.54, -0.81, 0.64, -0.36, -0.01, -1.11, -0.35, -0.73, -0.1, -0.52, -0.14, -0.14, -0.47, 1.68, -0.3, -1.58, -0.15, -0.43, -0.11, 0.25, 0.12, 1.27, 0.57, 1.0, 0.65, -0.12, 1.1, -0.53, -0.59, -1.08, 0.4, -1.01, 1.21, -0.9, -0.56, -0.07, 0.29, -0.82, 1.17, -1.22, -2.16, 1.37, -0.87, 0.58, 1.47, 1.09, -0.69, 0.01, -0.51, -0.18, -0.25, -0.74, 0.27, 0.25, 0.76, 0.32, 1.87, 0.1, -0.67, -1.08, -0.06, -0.83, 0.36, -0.17, -0.35, -0.45, -0.19, 0.45, -0.8, -0.41, 0.34, 0.83, -0.39, -1.71, -0.07, 1.09, -0.13], "report": "Means over 125 cells, each ± its standard error. Learned potentials melted, quenched and relaxed them, and r²SCAN relaxed their middles further.\nLeft out: 3 because the gap was under 0.2 eV.\nThreshold shift from the blank: −0.08 ± 0.08 V. Single cells scatter by 0.86 V, with quartiles of −0.59, −0.10 and +0.45 V.\nThat is a dipole of −0.03 ± 0.03 D for each added cation, counted positive where the hafnia's side is positive.\nFrom the stack with no layer, the shift would be +0.18 ± 0.09 V. The check against measurements didn't settle which zero is better. The two zeros give opposite signs here.\nFormal ionic charges on the same atoms, with no electronic screening, would give −0.32 ± 0.29 V from the blank.\nIn 4 of the cells, HSE06 at fixed atoms moves the shift by −0.00 ± 0.01 V. That isn't included.\nNo measured shift was compared for Be.\nNo measured shift was compared for In.\nBe: effective coordination number 3.2, with Be–O bonds of 1.58 Å. Of its oxygens, 46% also bind Si and 58% Hf. Its depths have a standard deviation of 2.1 Å.\nIn: effective coordination number 4.6, with In–O bonds of 2.12 Å. Of its oxygens, 41% also bind Si and 64% Hf. Its depths have a standard deviation of 1.9 Å.\nAgainst the stack with no layer, Si–O–Si bridges change by −2.6 ± 0.2 a cell, and oxygens on just one Si by +5.4 ± 0.4. Against the blank, whose HfO₂ itself opens about two bridges, they change by −0.6 ± 0.2 and +1.4 ± 0.4.\nThickness added to the stack with no layer: +1.76 ± 0.02 Å. The melt was held 1.77 Å taller, by an assumed 24.4 Å³ for each added cation with its oxygen, so this thickness mostly repeats an input.\nGap of the whole slab: 4.29 ± 0.04 eV, against 5.09 in the blank. It is r²SCAN's mean of 3.21 eV, plus the 1.08 eV that HSE06 adds in 4 of the cells.\nIn r²SCAN the highest filled state lies 95% on O, with 30% in the two unmelted outer layers. In r²SCAN the lowest empty state lies 53% on O, 33% on In, 9% on Hf, with 8% in the two unmelted outer layers. A state's shares are as our DFT code divides it among the atoms, and another division would give other shares.\nEnergy to take in a cation from BeO (space group 186, relaxed in r²SCAN in VASP) and In₂O₃ (space group 206, relaxed in r²SCAN in VASP): +0.43 ± 0.03 eV. It includes what the fast quench leaves in the glass.\nr²SCAN's root mean square force on the melted atoms was 0.17 eV/Å before it relaxed them. The largest force left in a cell has a median of 0.10 eV/Å, and is at most 3.28.", "run_times": ["melt and quench of 2 cells with the learned potential PET-MAD, 64 runs (162 atoms): 2,107 to 5,176 s each on 4 vCPUs (AMD EPYC, Intel Xeon).", "r²SCAN relaxation in our DFT code, 128 runs (162 atoms): 114 to 849 s each on 16 vCPUs (AMD EPYC, Intel Xeon).", "HSE06 single point in our DFT code, 4 runs (162 atoms): 663 to 802 s each on 16 vCPUs (Intel Xeon)."]}